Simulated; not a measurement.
{"material": "amorphous Si₈₂B₁₃Al₅ oxynitride with 56% N", "family": "silicate glasses and oxynitrides", "design": {"base": "Si", "second": "B", "second_percent": 13, "third": "Al", "third_percent": 5, "fourth": null, "fourth_percent": 0, "nitrogen": 56}, "nominal_atomic_percent": {"Al": 2.01, "B": 5.22, "N": 33.53, "O": 26.34, "Si": 32.9}, "method": "One cell of this glass, which learned potentials quenched from the melt and DFT then relaxed. One cell's values scatter about the glass's. Springs kept the hot anions from pairing. So fast a quench leaves more disorder than a real glass has, and the composition may really crystallise or unmix. VASP then calculated the cells in r²SCAN+rVV10 at one k-point, without spin. A cell counts as relaxed if no force is over 0.15 eV/Å. A learned potential proposes how the ions follow a strain or a field, and directions in which it slides are pinned. That can leave one cell's modulus a fifth too high. The moduli are Voigt's averages, an upper bound. Neighbours are counted within 1.32 times the cation's usual distance to its three nearest anions, and their means are over the cations. The mean bond length averages each kind of bond's median. The formation energy is from the elements' crystals and molecules, whose runs had their own cutoff and k-meshes, with no correction. The electrons' responses are plain r²SCAN's. The spectrum is of independent electrons on a finer mesh, with the empty bands raised by HSE06's shift. Tauc's line is fitted where α is 30,000 to 200,000 per cm, and no gap is given where it ends well below the cells' lowest transitions. The index is at 633 nm, from ε∞ in a finite field, with that spectrum's dispersion.", "check_against_measurements": {"summary": "Against measurements on dense films and bulk glasses of oxides and oxynitrides, this method's mean error, and its root-mean-square error in a change, were: density 1% low and 5% (45 cases); Young's modulus 18% low and 21% (29 cases); index 1% high and 3% (34 cases); dielectric constant κ 3% low and 37% (76 cases); Tauc gap 13% low and 23% (31 cases, and 1 with no value). Over amorphous materials of all sorts, they were 1% high and 2% for 50 bond lengths, and 1% high and 13% for 53 coordination numbers. No formation energy or thermal conductivity was compared.", "properties": {"density": {"bar": "met", "least_change_taken_as_resolved": "12%"}, "Young's modulus": {"bar": "missed, with an error in a change of 21% (23% among films), against a bar of 11% and 64% for predicting no change", "least_change_taken_as_resolved": "26%"}, "refractive index": {"bar": "missed, with an error in a change of 4.1% among films, against a bar of 3.5% and 19% for predicting no change", "least_change_taken_as_resolved": "7%"}, "dielectric constant κ": {"bar": "missed, with an error in a change of 37% (45% among films), against a bar of 15% and 90% for predicting no change", "least_change_taken_as_resolved": "57%"}, "Tauc gap": {"bar": "missed, with an error in a change of 23%, against a bar of 9% and 39% for predicting no change", "least_change_taken_as_resolved": "26%"}, "mean bond length": {"bar": "missed, with an error in a change of 2.7% among films, against a bar of 2% and 22% for predicting no change", "least_change_taken_as_resolved": "4%"}, "mean coordination number": {"bar": "missed, with an error in a change of 13% (15% among films), against a bar of 10% and 69% for predicting no change", "least_change_taken_as_resolved": "17%"}}}, "caution": "Some of these results are doubtful; see the notes after them.", "atoms_in_the_cell": {"Al": 2, "B": 6, "N": 34, "O": 27, "Si": 33}, "density_g_per_cm3": 2.713, "youngs_modulus_gpa": 168.607, "mean_coordination": 3.854, "mean_bond_length_angstrom": 1.669, "formation_energy_ev_per_atom": -1.782, "static_dielectric_constant": 6.175, "refractive_index": 1.799, "tauc_gap_ev": 4.632, "bulk_modulus_gpa": 114.036, "shear_modulus_gpa": 67.251, "electronic_dielectric_constant": 3.162, "hse06_gap_between_levels_at_gamma_ev": 3.529, "failures": [], "structure_from_the_learned_potential": {"cubic_cell_side_angstrom": 10.626, "positions_angstrom": {"Al": [[5.955, 5.839, 7.475], [0.367, 8.182, 6.008]], "B": [[4.63, 0.111, 1.63], [9.353, 6.708, 0.192], [5.06, 1.516, 9.548], [7.869, 5.413, 5.471], [3.813, 10.227, 5.431], [7.988, 6.544, 9.614]], "N": [[7.426, 6.571, 8.313], [7.951, 10.152, 0.079], [1.146, 1.551, 0.505], [8.067, 6.921, 5.717], [8.899, 4.739, 4.589], [5.786, 9.278, 8.604], [9.026, 2.578, 0.184], [8.301, 7.657, 10.44], [1.556, 6.452, 9.13], [4.921, 9.98, 0.436], [3.979, 7.609, 9.986], [6.712, 4.859, 6.051], [2.297, 6.198, 1.236], [1.797, 7.172, 6.338], [8.839, 5.445, 10.223], [7.86, 4.624, 2.062], [5.445, 4.156, 8.237], [2.59, 3.466, 1.935], [1.011, 3.783, 4.766], [6.376, 3.906, 0.256], [7.342, 0.253, 6.648], [9.94, 8.762, 4.637], [6.415, 1.166, 9.834], [3.206, 9.781, 4.2], [2.981, 0.457, 6.31], [3.331, 0.721, 1.827], [4.563, 7.002, 7.182], [10.374, 9.852, 9.843], [10.416, 7.434, 0.728], [1.335, 8.014, 2.995], [4.118, 2.32, 10.27], [5.172, 10.086, 5.854], [10.537, 2.764, 2.811], [3.772, 4.904, 10.407]], "O": [[3.833, 8.319, 2.047], [9.662, 9.524, 1.967], [9.387, 2.141, 5.496], [10.514, 5.582, 2.56], [2.601, 2.894, 7.07], [4.843, 5.187, 2.228], [3.223, 5.013, 5.822], [7.007, 1.181, 4.371], [3.123, 9.081, 7.972], [4.745, 1.109, 8.154], [3.701, 7.181, 4.447], [7.599, 2.713, 7.361], [5.733, 2.949, 2.862], [2.465, 1.856, 4.011], [5.529, 0.234, 2.637], [10.154, 7.031, 7.261], [7.632, 1.492, 1.864], [8.778, 8.945, 7.7], [8.36, 7.041, 3.125], [9.567, 0.91, 7.832], [0.912, 0.023, 3.189], [5.11, 2.481, 6.111], [0.817, 4.737, 7.165], [2.199, 9.521, 0.268], [7.277, 9.152, 4.307], [1.832, 0.55, 8.821], [0.622, 9.64, 7.165]], "Si": [[6.349, 10.009, 10.092], [6.452, 1.524, 2.922], [8.505, 1.532, 6.765], [3.795, 1.871, 6.844], [9.307, 8.975, 0.406], [1.599, 3.065, 3.326], [1.019, 6.288, 7.644], [1.207, 0.003, 10.241], [6.716, 10.403, 5.123], [8.501, 7.356, 7.314], [6.16, 4.254, 1.959], [8.414, 7.997, 4.439], [2.789, 6.304, 10.139], [6.228, 3.465, 6.886], [2.155, 10.25, 7.542], [7.807, 1.237, 0.268], [4.98, 3.908, 9.835], [9.891, 9.997, 8.221], [0.106, 9.231, 3.171], [2.479, 0.412, 3.305], [9.947, 3.363, 4.543], [0.84, 6.781, 1.862], [2.87, 2.084, 0.874], [3.009, 8.23, 3.436], [4.392, 8.163, 8.413], [3.362, 6.652, 5.966], [8.099, 4.161, 0.39], [10.387, 2.3, 1.19], [1.922, 4.104, 6.187], [5.861, 10.484, 7.409], [3.396, 4.933, 1.458], [3.67, 8.806, 0.504], [8.941, 5.52, 3.038]]}}, "structure_relaxed_by_dft": {"cubic_cell_side_angstrom": 10.615, "positions_angstrom": {"Al": [[5.938, 5.825, 7.448], [0.351, 8.165, 6.009]], "B": [[4.63, 0.112, 1.642], [9.343, 6.702, 0.179], [5.049, 1.506, 9.556], [7.845, 5.408, 5.457], [3.819, 10.207, 5.426], [7.958, 6.543, 9.594]], "N": [[7.394, 6.553, 8.295], [7.964, 10.152, 0.079], [1.15, 1.544, 0.512], [8.048, 6.922, 5.706], [8.886, 4.734, 4.578], [5.778, 9.263, 8.602], [9.016, 2.576, 0.181], [8.309, 7.668, 10.389], [1.533, 6.439, 9.139], [4.923, 9.977, 0.443], [3.974, 7.597, 9.964], [6.683, 4.847, 6.014], [2.288, 6.181, 1.238], [1.77, 7.136, 6.333], [8.809, 5.447, 10.205], [7.855, 4.623, 2.054], [5.426, 4.145, 8.209], [2.59, 3.459, 1.941], [1.011, 3.777, 4.778], [6.366, 3.914, 0.252], [7.34, 0.263, 6.646], [9.927, 8.76, 4.632], [6.41, 1.167, 9.82], [3.214, 9.757, 4.199], [2.978, 0.452, 6.293], [3.334, 0.718, 1.839], [4.55, 6.989, 7.159], [10.378, 9.837, 9.823], [10.395, 7.436, 0.733], [1.337, 8.022, 2.983], [4.11, 2.312, 10.263], [5.175, 10.074, 5.854], [10.527, 2.762, 2.815], [3.766, 4.899, 10.398]], "O": [[3.839, 8.293, 2.034], [9.661, 9.536, 1.962], [9.391, 2.138, 5.496], [10.505, 5.587, 2.554], [2.599, 2.878, 7.089], [4.84, 5.191, 2.228], [3.214, 4.991, 5.84], [7.019, 1.197, 4.381], [3.123, 9.066, 7.93], [4.743, 1.107, 8.143], [3.682, 7.145, 4.435], [7.594, 2.724, 7.353], [5.735, 2.954, 2.862], [2.479, 1.861, 4.028], [5.527, 0.24, 2.655], [10.123, 7.013, 7.28], [7.628, 1.494, 1.868], [8.767, 8.944, 7.673], [8.341, 7.037, 3.117], [9.567, 0.919, 7.825], [0.916, 0.041, 3.212], [5.101, 2.465, 6.092], [0.798, 4.712, 7.185], [2.206, 9.512, 0.266], [7.275, 9.16, 4.282], [1.853, 0.553, 8.806], [0.619, 9.627, 7.154]], "Si": [[6.356, 9.996, 10.089], [6.455, 1.525, 2.932], [8.501, 1.539, 6.76], [3.791, 1.854, 6.835], [9.312, 8.968, 0.402], [1.602, 3.06, 3.34], [0.996, 6.268, 7.649], [1.216, 0.009, 10.227], [6.713, 10.399, 5.121], [8.47, 7.352, 7.305], [6.158, 4.258, 1.959], [8.403, 7.999, 4.427], [2.783, 6.295, 10.132], [6.216, 3.456, 6.86], [2.155, 10.245, 7.52], [7.8, 1.246, 0.265], [4.974, 3.911, 9.813], [9.882, 9.991, 8.211], [0.108, 9.242, 3.175], [2.49, 0.413, 3.32], [9.937, 3.358, 4.529], [0.838, 6.786, 1.859], [2.866, 2.075, 0.88], [3.015, 8.216, 3.423], [4.386, 8.15, 8.394], [3.342, 6.631, 5.96], [8.094, 4.149, 0.381], [10.378, 2.289, 1.193], [1.911, 4.082, 6.206], [5.863, 10.471, 7.412], [3.394, 4.923, 1.463], [3.676, 8.797, 0.497], [8.932, 5.519, 3.031]]}}, "notes_on_the_results": {"known_limit": "Over the 6 cells of amorphous Si₈₂B₁₃Al₅ oxynitride with 56% N, 3 of the 31 B atoms have only two neighbours. The learned potential's fast quench often leaves such atoms, so boron's coordination here, and the properties that depend on it, needn't be a real glass's."}, "run_times": ["melt and quench on the learned potential PET-MAD-S 1.6 (with VASP's single points, to correct its pressure), 6 runs (97 to 102 atoms): 5,010 to 5,530 s each on 4 vCPUs (AMD EPYC).", "r²SCAN+rVV10 relaxation in VASP, 6 runs (97 to 102 atoms): 261 to 1,954 s each on 16 vCPUs (AMD EPYC, Intel Xeon).", "r²SCAN response to a field in VASP, 4 runs (97 to 102 atoms): 513 to 1,349 s each on 16 vCPUs (AMD EPYC, Intel Xeon).", "r²SCAN+rVV10 force constants in VASP, 4 runs (97 to 102 atoms): 352 to 692 s each on 16 vCPUs (AMD EPYC, Intel Xeon).", "r²SCAN+rVV10 elastic constants in VASP, 6 runs (97 to 102 atoms): 485 to 932 s each on 16 vCPUs (AMD EPYC, Intel Xeon).", "HSE06 levels in VASP, 4 runs (97 to 102 atoms): 99 to 129 s each on 16 vCPUs (AMD EPYC, Intel Xeon).", "r²SCAN optical spectrum in VASP, 4 runs (97 to 102 atoms): 359 to 532 s each on 16 vCPUs (AMD EPYC, Intel Xeon)."]}